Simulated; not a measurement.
{"fragment": "Al(N(CH3)2)2(acac)", "formula": "AlC9H19N2O2", "abbreviations": {"acac": "acetylacetonate, C5H7O2"}, "face": "θ-CuAl₂(001)", "about": "Part of a network of reactions for the thermal atomic layer deposition of CuAl2 on itself. The slab was cut from the crystal at rev-vdW-DF2's lattice (a = 6.044, c = 4.870 Å), and is 7.1 Å thick, with its lowest 55% of atoms held and Al outermost. In rev-vdW-DF2 it had the lowest surface energy of 29 endings of 9 low-index faces that aren't polar, each in its smallest cell, at chemical potentials midway between those of the film's equilibria with its two neighbouring solids. In rev-vdW-DF2's tests of this slab with Cl, CO and an adatom, a finer k-mesh than the energies' moved an energy of adsorption by up to 0.07 eV (5.8%), a wider cell (where the site was the same) by 0.02 eV (1.8%), and more held layers by 0.10 eV (8.0%), where the percentages are of those energies' mean size. The film is taken to be this form of the crystal, though it may grow in another, or be amorphous.", "method": "Plane-wave PAW DFT. rev-vdW-DF2 made the structures and vibrations, from starts that learned potentials proposed, and r²SCAN+rVV10, optB88-vdW and RPBE are single points on those structures. optB88-vdW is close kin to rev-vdW-DF2, so their agreement shows little, and RPBE has no dispersion, so it binds large fragments too weakly. A star marks what is adsorbed. Each fragment is alone in its cell on a clean face, where a film that grows is crowded and rough. Energies are electronic, with no zero-point energy unless they say so. The slab is Al80Cu30, with its lowest 60 atoms held, in a cell of 1.83 nm² by 27.5 Å, with a dipole correction. Its k-mesh is 2×2 shifted for structures and 3×3 for energies, which are extrapolated from a Gaussian smearing of 0.2 eV. Each energy had a search for lower electronic states. rev-vdW-DF2's also tested for a magnet, and the other methods have spin only where it found one. Free molecules and solids were relaxed in rev-vdW-DF2 too, in cells and meshes of their own, and each method has one cutoff for them and the slab. Atoms count as bonded within 1.22 times the sum of their covalent radii plus 0.1 Å, and hollows of different stacking aren't told apart. Wavenumbers are with the slab held still, so by the reduced mass the stretch of a bond to one of its atoms is too low, by up to about half where that atom is much the lighter.", "search": "The learned potential PET-MAD relaxed 112 starts, which were made by docking it at random sites. It then tried 96 changes to the lowest. Another learned potential relaxed 144 more starts. DFT relaxed 4 of the proposed structures.", "known_errors": ["Against 9 binding energies of H, O and small molecules on Ru, Rh and Ir, derived from measurements, the mean absolute error was 0.33 eV (29% of the mean size) in rev-vdW-DF2, 0.49 (43%) in r²SCAN+rVV10, 0.33 (29%) in optB88-vdW and 0.29 (25%) in RPBE. In rev-vdW-DF2, all of them were too strong. RPBE's error is mostly that of NH₃ and two alkanes, which it binds too weakly or not at all. In rev-vdW-DF2, 7 differences between them of over 0.2 eV (0.61 on average) were 25% off, and 100% had the right sign. So rev-vdW-DF2 missed our pass mark (0.2 eV and 25%, with differences under 50% off and 85% right in sign). Trends between faces are barely tested. No measured case had a halogen, a precursor or a large ligand, or was on Mo or a compound.", "In all 26 whole reactions that were checked against tabulated enthalpies (of metal halides, carbonyls and RuO₄), all four methods put the way from the gaseous precursor to the film too far uphill, by a mean 1.6 to 1.9 eV a molecule (47% to 57% of the mean size). Their spread doesn't show this error, and how it's shared among the steps is unknown.", "A random 75 early fragments were searched again, about three times as hard and from another seed. In rev-vdW-DF2 that found a state over 0.1 eV lower (3% of a mean formation energy) in 6 of them, by at most 0.8 eV. The larger ones among them had had about 50 to 65 starts on PET-MAD, where later ones have 112."], "first_starts_that_became_something_else_on_PET-MAD": {"Al(N(CH3)2)(acac)* + N(CH3)2*": 1}, "adsorption_energy_eV": {"reaction": "Al(N(CH3)2)2(acac)(g) → Al(N(CH3)2)2(acac)*", "rev-vdW-DF2": -2.72, "r²SCAN+rVV10": -3.02, "optB88-vdW": -2.92, "RPBE": -0.63, "range": "2.39 eV, 103% of their mean size (0.30 eV without RPBE)", "signs": "agree"}, "formation_energy_eV": {"reaction": "Al(solid) + 9 CH4(g) + 2 H2O(g) + 2 NH3(g) → Al(N(CH3)2)2(acac)* + 13.5 H2(g)", "rev-vdW-DF2": 4.08, "r²SCAN+rVV10": 4.87, "optB88-vdW": 3.4, "RPBE": 8.24, "range": "4.84 eV, 94% of their mean size (1.47 eV without RPBE)", "signs": "agree"}, "desorption": {"about": "Whole, by detailed balance with an ideal gas, assuming that every collision sticks with no barrier, on 15 sites a nm². It may react sooner. The adsorbate's atoms vibrate harmonically on a rigid slab, with imaginary modes and those under 50 cm⁻¹ raised to that, which understates the entropy of what is loosely bound.", "°C": [200, 300, 400], "rev-vdW-DF2_zero_point_change_on_adsorbing_eV": 0.02, "free_energy_of_adsorption_at_10_Pa_eV": {"rev-vdW-DF2": [-1.04, -0.69, -0.35], "r²SCAN+rVV10": [-1.34, -1.0, -0.65], "optB88-vdW": [-1.24, -0.89, -0.55]}, "log10_rate_constant_per_s": {"rev-vdW-DF2": [-7.4, -2.4, 1.0], "r²SCAN+rVV10": [-10.6, -5.1, -1.2], "optB88-vdW": [-9.5, -4.2, -0.5], "range": [3.2, 2.7, 2.2]}, "unbound_at_this_structure_or_too_weakly_bound_for_a_rate_in": ["RPBE"]}, "in_rev-vdW-DF2": {"bonded": "Al to 1 Al; C to 1 Al (×2); O to 1 Al; N to 1 Al", "bonds_to_the_slab_Å": {"Al1–Al(s)": [3.14], "C6–Al(s)": [2.12], "O7–Al(s)": [1.86], "C8–Al(s)": [2.21], "N20–Al(s)": [2.06]}, "own_bonds_Å": {"C2–C6": 1.53, "Al1–O7": 1.81, "C6–O7": 1.51, "C6–C8": 1.52, "C8–C10": 1.41, "C10–C11": 1.5, "Al1–O15": 1.8, "C10–O15": 1.31, "Al1–N20": 1.96, "C16–N20": 1.5, "N20–C21": 1.49, "Al1–N29": 1.79, "C25–N29": 1.45, "N29–C30": 1.45}, "bader_charge_e": -1.77, "bader_charges_e": {"Al1": 2.48, "C2": 0.01, "C6": -0.17, "O7": -1.45, "C8": -0.42, "C10": 0.68, "C11": 0.01, "O15": -1.32, "C16": 0.27, "N20": -1.48, "C21": 0.27, "C25": 0.35, "N29": -1.4, "C30": 0.36}, "work_function_eV": {"clean": 4.06, "with_it": 3.52}, "largest_move_of_a_slab_atom_Å": 0.53, "wavenumbers_cm-1": "36 56 62 70 84 98 112 116 135 149 173 177 190 206 215 219 232 245 249 257 267 270 279 283 302 348 362 373 417 444 459 504 535 571 602 650 656 716 746 810 858 888 940 981 987 991 993 1009 1060 1071 1072 1077 1082 1111 1127 1139 1164 1186 1188 1264 1343 1346 1382 1392 1398 1400 1408 1412 1414 1417 1418 1423 1424 1427 1431 1431 1444 1455 1472 1476 2820 2827 2861 2869 2896 2899 2901 2934 2959 2965 2965 2970 2971 2973 2985 2993 2994 3014 3036", "poses_and_their_eV_above_it_on_the_structures_mesh": [["Al to 1 Al; C to 1 Al (×2); O to 1 Al; N to 1 Al", 0.0], ["C to 1 Al; O to 1 Al (×2); N to 1 Al", 0.01], ["C to 1 Al (×2); O to 1 Al; N to 1 Al", 0.1]], "structure_Å": "Al1 0.00 0.00 3.04; C2 -3.07 -1.45 2.96; H3 -3.74 -0.61 2.76; H4 -3.69 -2.36 3.05; H5 -2.57 -1.27 3.93; C6 -2.05 -1.63 1.84; O7 -1.24 -0.37 1.76; C8 -1.11 -2.79 2.10; H9 -1.61 -3.77 2.05; C10 -0.04 -2.77 3.01; C11 0.59 -4.04 3.50; H12 0.19 -4.93 2.99; H13 1.68 -4.00 3.37; H14 0.39 -4.13 4.58; O15 0.52 -1.67 3.45; C16 2.80 0.11 3.11; H17 2.88 -0.92 2.73; H18 2.65 0.07 4.20; H19 3.76 0.63 2.90; N20 1.68 0.83 2.44; C21 1.71 2.23 2.95; H22 1.67 2.25 4.05; H23 0.85 2.80 2.57; H24 2.64 2.74 2.62; C25 -1.82 1.83 4.25; H26 -1.48 2.87 4.43; H27 -2.24 1.79 3.23; H28 -2.66 1.64 4.95; N29 -0.76 0.86 4.42; C30 -0.22 0.86 5.76; H31 0.56 0.09 5.87; H32 0.23 1.84 6.04; H33 -1.00 0.65 6.51; Al(s) -1.00 0.40 0.08; Al(s) -3.07 -1.86 0.00; Al(s) -0.13 -2.96 0.14; Al(s) 2.00 0.84 0.41"}, "run_times": ["a search for a fragment's poses with the learned potential PET-MAD (143 atoms): 1,502 s on 16 vCPUs (Intel Xeon).", "relaxations with a learned potential, and not DFT (143 atoms): 34 s on one shared H100.", "rev-vdW-DF2 relaxation of a slab, 5 runs (110 to 143 atoms): 31 to 389 s each on 16 vCPUs (AMD EPYC, Intel Xeon).", "rev-vdW-DF2 single point on a slab, with a search for lower electronic states, 4 runs (110 to 143 atoms): 26 to 419 s each on 16 vCPUs (AMD EPYC, Intel Xeon).", "r²SCAN+rVV10 single point on a slab, with a search for lower electronic states, 2 runs (110 to 143 atoms): 165 to 216 s each on 16 vCPUs (AMD EPYC).", "optB88-vdW single point on a slab, with a search for lower electronic states, 2 runs (110 to 143 atoms): 61 to 263 s each on 16 vCPUs (AMD EPYC, Intel Xeon).", "RPBE single point on a slab, with a search for lower electronic states, 2 runs (110 to 143 atoms): 47 to 538 s each on 16 vCPUs (AMD EPYC, Intel Xeon).", "rev-vdW-DF2 force constants of an adsorbate by finite differences in the DFT code, 6 runs (143 atoms): 659 to 1,119 s each on 16 vCPUs (AMD EPYC)."]}